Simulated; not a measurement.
{"formula": "Ag5Au6Zn", "space_group": "C2/m", "property": "optical response and colour of a metal", "method": {"name": "r²SCAN", "program": "dft", "known_error": "In our tests on 21 metals, its reflectance near 633 nm missed the measured one by 4 percentage points in the median, but by 19 to 28 in copper, TiN and AuAl₂, and in an earlier test by 38 in VN."}, "notes": ["The spectrum is that of independent particles, without local fields or spin–orbit coupling. The free electrons' damping isn't calculated, but taken as 0.1 eV. The transitions between bands are smeared by 0.1 eV, and their lifetimes, which would smooth peaks and dips, are left out.", "A reflectance is a flat surface's at normal incidence, and the colour is that of its mirror reflection in daylight. They and ε are means over polarisations. The film is free-standing and has that mean ε, and the sunlight is AM1.5G. The sphere is far smaller than the wavelength, and a value for a range is a mean over photon energy. The dip is the lowest clear local minimum from 390 to 750 nm, and its place is only rough.", "r²SCAN puts the filled d bands of Ag and Au too high, so any transitions from them begin too low, in a true metal by some tenths of an eV.", "The lowest plasmon is taken as the first energy at which ε₁ rises through zero with an ε₂ under 2, or under 5 if that zero is sharp."], "caution": "The crystal's structure or ground state is in some doubt; see the notes after the results.", "values": {"unscreened_plasma_energy_of_free_electrons_eV": 7.95, "least_unscreened_plasma_energy_over_polarisations_eV": 7.44, "polarisation_of_plasmon_and_onset": "in the direction in which the crystal conducts best", "lowest_plasmon_eV": null, "interband_onset_eV": null, "reflectance_percent": {"450 nm": 39, "550 nm": 86, "633 nm": 93, "650 nm": 93}, "permittivity_at_633_nm": {"ε1": -15, "ε2": 2.3}, "dip_in_reflectance": {"wavelength_nm": 420, "reflectance_percent": 35}, "interband_ε2": {"0.5 eV": 54, "0.75 eV": 16, "1 eV": 7.1, "1.25 eV": 4.0, "1.5 eV": 2.5, "2 eV": 1.4, "3 eV": 5.5, "5 eV": 4.3}, "plasmonic_quality_−ε1/ε2_at_633_nm": 6.5, "colour_CIELAB": {"L*": 93, "a*": -6, "b*": 35, "C*": 35}, "sunlight_absorbed_by_an_opaque_piece_percent": 16, "daylight_through_a_10_nm_film_percent": 61, "width_of_hyperbolic_range_eV": 0.0, "absorption_of_a_small_sphere_in_water_um2_per_um3": {"400 to 700 nm": 39, "700 to 1350 nm": 0.73}, "mean_interband_ε2_from_800_to_2500_nm": 12}, "structure": {"cell": {"a": 9.487, "b": 8.688, "c": 5.066, "beta": 99.71}, "sites": [["Ag", "2a", 0, 0, 0], ["Ag", "4g", 0, 0.3336, 0], ["Ag", "4h", 0, 0.1681, 0.5], ["Au", "4i", 0.2542, 0, 0.741], ["Au", "8j", 0.2455, 0.3356, 0.751], ["Zn", "2d", 0, 0.5, 0.5]], "relaxed_in": "r²SCAN", "starting_structure": "a calculated one from the Alexandria database"}, "ground_state": {"method": "r²SCAN", "program": "dft", "energy_above_hull_meV_per_atom": 42, "magnetic_order": "none"}, "notes_on_the_results": {"notes": ["The free electrons' plasma energy is 7.95 eV (8.3 at 24° from c, 8.1 along b and 7.4 at 14° from a). The plasmon is given for light polarised in the direction in which the crystal conducts best. That polarisation's ε₁ first rises through zero at 5.85 eV, but with an ε₂ of 3.6 that is too damped to count as a plasmon. With such a loss a zero counts only if its width is under a fifth of its energy, and this one's width is more than that energy. That polarisation has no plasmon up to 22 eV.", "Up to 8 eV, the mean ε₂ of the transitions between bands has a local peak of 7.2 at 3.5 eV. For light polarised in the direction in which the crystal conducts best, the ε₂ of the transitions between bands is already over 1 at 0.3 eV, the lowest energy that is looked at, so no onset is given.", "At 633 nm, depending on the polarisation, the reflectance runs from 92 to 95%, a contrast of 3 points.", "Between 0.5 and 5 eV, a small sphere of it in water absorbs with its most prominent peak at 2.54 eV, where its cross-section for each volume is 98 μm² per μm³ and ε is −3.7 + 1.9i for the polarisation that absorbs most. The sphere's plasmon needs ε₁ near −3.5 and a small ε₂.", "From 3.08 eV to 3.38 eV, ε₁ is negative for one polarisation and positive for another, and that is the widest of several such stretches. But to count as hyperbolic it has to be larger in size than ε₂ in both, and no such range is 0.05 eV wide. Within that stretch it comes nearest at 3.20 eV, where ε is −0.87 + 6.9i at 3° from c and 0.27 + 6.2i nearly perpendicular to the bc plane.", "The remaining notes are on the crystal's structure and ground state.", "Another structure of this formula, one from Alexandria in space group Cmmm, lies 29 meV per atom below the crystal."]}, "run_times": {"this_property": ["r²SCAN single point with independent-particle optics (12 atoms, 324 k-points, 173 bands, k·p interpolation between the k-points): 2.0 min on 16 vCPUs (Intel Xeon)."]}}